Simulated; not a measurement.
{"step": "HN(CH3)2* → N(CH3)2* + H*", "face": "Al₃Sc(111)", "about": "Part of a network of reactions for the thermal atomic layer deposition of Al3Sc on itself. The slab was cut from the crystal at rev-vdW-DF2's lattice (a = 4.094 Å), and is 7.3 Å thick, with its lowest 50% of atoms held and Al and Sc outermost. In rev-vdW-DF2 it had the lowest surface energy of 9 endings of 5 low-index faces that aren't polar, each in its smallest cell, at chemical potentials midway between those of the film's equilibria with its two neighbouring solids. In rev-vdW-DF2's tests of this slab with Cl, CO and an adatom, a finer k-mesh than the energies' moved an energy of adsorption by up to 0.03 eV (2.3%), a wider cell (where the site was the same) by 0.04 eV (2.8%), and more held layers by 0.11 eV (7.6%), where the percentages are of those energies' mean size.", "method": "Plane-wave PAW DFT in our DFT code. rev-vdW-DF2 made the structures and vibrations, from starts that learned potentials proposed, and r²SCAN+rVV10, optB88-vdW and RPBE are single points on those structures. optB88-vdW is close kin to rev-vdW-DF2, so their agreement shows little, and RPBE has no dispersion, so it binds large fragments too weakly. A star marks what is adsorbed. Each fragment is alone in its cell on a clean face, where a film that grows is crowded and rough. Energies are electronic, with no zero-point energy unless they say so. The slab is Al48Sc16, with its lowest 32 atoms held, in a cell of 1.16 nm² by 25 Å, with a dipole correction. Its k-mesh is 2×2 shifted for structures and 3×3 shifted for energies, which are extrapolated from a Gaussian smearing of 0.2 eV. Each energy had a search for lower electronic states. rev-vdW-DF2's also tested for a magnet, and the other methods have spin only where it found one. Wavenumbers are with the slab held still, so by the reduced mass the stretch of a bond to one of its atoms is too low, by up to about half where that atom is much the lighter. Reactants and products are each at their lowest found, and apart, from runs that aren't among those timed here. Free molecules and solids were relaxed in rev-vdW-DF2 too, in cells and meshes of their own, and each method has one cutoff for them and the slab. Atoms count as bonded within 1.22 times the sum of their covalent radii plus 0.1 Å, and hollows of different stacking aren't told apart.", "search": "The learned potential PET-MAD began 18 scans and 40 guesses with the bonds half made, and refined the lowest, which it also tried at 24 other places. Another learned potential climbed from 32 copies of the lowest tops. DFT tried 2 of the lowest paths, and a lower one may exist. Moves between sites and conformers are taken to be faster than the step. One calculator jumped between all these structures, which is the likely cause of any warning on its trajectory's energy.", "known_errors": ["Against 15 barriers of small molecules on Ru, Rh, Ir and NiAl, derived from measurements (three are those of functionals that match molecular beams, one of them RPBE), the mean absolute error was 0.41 eV (46% of the mean size) in rev-vdW-DF2, 0.50 (55%) in r²SCAN+rVV10, 0.35 (39%) in optB88-vdW and 0.16 (18%) in RPBE. On average rev-vdW-DF2 put the 7 from the gas 0.56 eV (77%) too low, the 5 splittings on the surface 0.29 eV (31%) too low and the 3 recombinations 0.28 eV (22%) too high. In rev-vdW-DF2, 29 differences between them of over 0.2 eV (0.87 on average) were 58% off, and 86% had the right sign. So rev-vdW-DF2 missed our pass mark (0.2 eV and 25%, with differences under 50% off and 85% right in sign). RPBE met it. Trends between faces are barely tested. No measured case had a halogen, a precursor or a large ligand, or was on Mo or a silicide.", "A random 162 steps were searched again on PET-MAD alone, about three times as hard and from another seed. In rev-vdW-DF2 its top was over 0.1 eV lower (about 14% of a typical barrier) in 24, and that much higher in 11. Only 10 of the lower ones were converged saddles that lead to the products, and those were at most 0.5 eV lower.", "As a test of the program alone, VASP made r²SCAN+rVV10 single points on the same structures for 1099 steps of smaller fragments without spin. Its barriers differed from our DFT code's by a mean 0.004 eV (0.6% of their mean size), and by at most 0.03."], "outcome": "The top is a saddle that was converged on DFT's forces, with a negative curvature along its mode. DFT relaxations from its two sides gave the structures before and after it. Those could stop at 0.05 eV/Å, so either may be a shelf and no true minimum.", "top_above_the_reactants_eV": {"rev-vdW-DF2": 1.06, "r²SCAN+rVV10": 1.19, "optB88-vdW": 1.07, "RPBE": 1.18, "range": "0.13 eV, 12% of their mean size (0.13 eV without RPBE)"}, "top_above_the_free_molecule_eV": {"rev-vdW-DF2": -0.09, "r²SCAN+rVV10": -0.04, "optB88-vdW": -0.13, "RPBE": 0.69, "range": "0.82 eV, 345% of their mean size (0.09 eV without RPBE)", "signs": "differ, but only by RPBE's"}, "reaction_energy_eV": {"rev-vdW-DF2": -0.07, "r²SCAN+rVV10": -0.07, "optB88-vdW": -0.11, "RPBE": 0.19, "range": "0.30 eV, 273% of their mean size (0.04 eV without RPBE)", "signs": "differ, but only by RPBE's"}, "rates": {"about": "By transition-state theory, at kT/h over the highest in free energy of the top and the two sides, with no tunnelling, diffusion or count of equivalent paths. Where two fragments meet, a constant is per site, and is to be multiplied by both coverages. The adsorbate's atoms vibrate harmonically on a rigid slab, with imaginary modes and those under 50 cm⁻¹ raised to that, which understates the entropy of what is loosely bound.", "°C": [200, 300, 400], "forward": {"rev-vdW-DF2_zero_point_change_to_the_top_eV": -0.25, "rev-vdW-DF2_prefactor_over_the_top_at_300_°C_per_s": "1.3e+13", "log10_rate_constant_per_s": {"rev-vdW-DF2": [4.3, 6.0, 7.1], "r²SCAN+rVV10": [3.0, 4.9, 6.2], "optB88-vdW": [4.3, 5.9, 7.1], "RPBE": [3.2, 5.0, 6.3], "range": [1.3, 1.1, 0.9], "range_without_RPBE": [1.3, 1.1, 0.9]}}, "backward": {"rev-vdW-DF2_zero_point_change_to_the_top_eV": -0.05, "rev-vdW-DF2_prefactor_over_the_top_at_300_°C_per_s": "7.0e+13", "log10_rate_constant_per_s": {"rev-vdW-DF2": [2.3, 4.3, 5.8], "r²SCAN+rVV10": [0.9, 3.3, 4.9], "optB88-vdW": [1.8, 3.9, 5.5], "RPBE": [3.8, 5.6, 6.9], "range": [2.9, 2.3, 2.0], "range_without_RPBE": [1.4, 1.0, 0.9]}}, "from_the_gas": {"about": "Of an ideal gas that is trapped at every collision, and then either leaves or takes this step, on 15 sites a nm².", "collisions_per_site_and_s_at_10_Pa": [12000.0, 11000.0, 10000.0], "log10_chance_per_collision": {"rev-vdW-DF2": [-1.0, -1.3, -1.4], "r²SCAN+rVV10": [-1.5, -1.7, -1.8], "optB88-vdW": [-0.6, -0.9, -1.1], "RPBE": [-9.2, -8.0, -7.2], "range": [8.6, 7.1, 6.1], "range_without_RPBE": [0.9, 0.8, 0.7]}}}, "in_rev-vdW-DF2": {"apart": {"HN(CH3)2*": "N to 1 Sc", "N(CH3)2*": "N to 1 Al and 1 Sc", "H*": "H to 2 Al and 1 Sc"}, "along_the_path": {"before": {"eV_against_the_top_on_the_structures_mesh": -1.08, "parting_N5–H6_Å": 1.03, "bonded": "N to 1 Sc"}, "top": {"eV_against_the_top_on_the_structures_mesh": 0.0, "parting_N5–H6_Å": 1.59, "bonded": "N to 1 Sc; H to 1 Al and 1 Sc"}, "after": {"eV_against_the_top_on_the_structures_mesh": -1.07, "parting_N5–H6_Å": 3.38, "bonded": "N to 1 Al and 1 Sc; H to 2 Al and 1 Sc"}}, "at_the_top": {"bonds_to_the_slab_Å": {"N5–Sc(s)": [2.13], "H6–Al(s)": [1.9], "H6–Sc(s)": [1.99]}, "own_bonds_Å": {"C1–N5": 1.46, "N5–C7": 1.46}, "bader_charge_e": -0.8, "bader_charges_e": {"C1": 0.32, "N5": -1.03, "C7": 0.32}, "work_function_eV": {"clean": 4.43, "with_it": 4.01}, "d_band_centre_of_the_bonded_atoms_when_clean_eV": 1.95, "largest_move_of_a_slab_atom_Å": 0.33, "wavenumbers_cm-1": "957i 57 64 76 158 166 181 237 393 471 636 908 1014 1052 1089 1128 1198 1261 1373 1396 1410 1418 1428 1437 2865 2868 2921 2927 2975 2986", "structure_Å": "C1 0.00 0.00 3.06; H2 -0.49 -0.82 3.62; H3 -0.76 0.50 2.43; H4 0.37 0.74 3.79; N5 1.10 -0.50 2.25; H6 0.49 -1.67 1.36; C7 2.07 -1.19 3.09; H8 2.86 -1.65 2.48; H9 2.55 -0.46 3.77; H10 1.59 -1.97 3.70; Sc(s) 1.21 -0.28 0.13; Al(s) -0.25 -2.79 0.02"}}, "notes": ["No barrier was sought between the gas and its adsorbed state."], "run_times": ["a search for a fragment's poses with the learned potential PET-MAD (74 atoms): 247 s on 16 vCPUs (AMD EPYC).", "a search for a step's saddles with the learned potential PET-MAD (74 atoms): 1,111 s on 16 vCPUs (AMD EPYC).", "rev-vdW-DF2 search for a saddle and its ends in our DFT code, with the learned potential PET-MAD choosing the steps (74 atoms): 844 s on 16 vCPUs (AMD EPYC).", "rev-vdW-DF2 relaxation of a slab in our DFT code (64 atoms): 17 s on 16 vCPUs (AMD EPYC).", "rev-vdW-DF2 single point on a slab in our DFT code, with a search for lower electronic states, 3 runs (64 to 74 atoms): 14 to 136 s each on 16 vCPUs (AMD EPYC).", "r²SCAN+rVV10 single point on a slab in our DFT code, with a search for lower electronic states, 2 runs (64 to 74 atoms): 59 to 171 s each on 16 vCPUs (AMD EPYC, Intel Xeon).", "optB88-vdW single point on a slab in our DFT code, with a search for lower electronic states, 2 runs (64 to 74 atoms): 23 to 46 s each on 16 vCPUs (AMD EPYC).", "RPBE single point on a slab in our DFT code, with a search for lower electronic states, 2 runs (64 to 74 atoms): 12 to 18 s each on 16 vCPUs (AMD EPYC).", "searches for saddles and their ends with a learned potential, and not DFT (74 atoms): 15 s on one shared H100.", "rev-vdW-DF2 force constants of an adsorbate by finite differences in our DFT code, 2 runs (74 atoms): 468 to 473 s each on 16 vCPUs (AMD EPYC)."]}